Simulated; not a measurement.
{"formula": "CoFe3Cr2(PO4)6", "space_group": "R3", "property": "band gap", "method": {"name": "HSE06, without phonons or spin–orbit coupling", "program": "dft", "known_error": "In our tests on 44 magnetic insulators of 3d metals, HSE06 missed the measured gap, mostly an edge of absorption, by 0.7 eV on average, and was usually too wide."}, "notes": ["Excitations within a partly filled d shell can absorb light far below this gap.", "Coordinates of k are in the reciprocal axes of the conventional cell.", "The remaining notes are on the crystal's structure and ground state.", "r²SCAN+U can choose the wrong magnetic order, or give one to a crystal that really has none."], "structure": {"cell": {"a": 8.548, "c": 19.955}, "sites": [["Co", "3a", 0, 0, 0.0069], ["Fe", "3a", 0, 0, 0.2133], ["Fe", "3a", 0, 0, 0.5068], ["Fe", "3a", 0, 0, 0.7141], ["Cr", "3a", 0, 0, 0.3598], ["Cr", "3a", 0, 0, 0.8615], ["P", "9b", 0.0001, 0.2992, 0.1096], ["P", "9b", 0.0001, 0.7, 0.6106], ["O", "9b", 0.0078, 0.8331, 0.2888], ["O", "9b", 0.0114, 0.8051, 0.673], ["O", "9b", 0.01, 0.1766, 0.7892], ["O", "9b", 0.0156, 0.2069, 0.1716], ["O", "9b", 0.1388, 0.6781, 0.2149], ["O", "9b", 0.1389, 0.4598, 0.7133], ["O", "9b", 0.1659, 0.4913, 0.0975], ["O", "9b", 0.1663, 0.6745, 0.599]], "relaxed_in": "r²SCAN+U (U = 2.3 eV on Co, 2.5 eV on Fe and 1 eV on Cr)", "starting_structure": "a calculated one from the Materials Project"}, "values": {"band_gap_eV": 3.0, "gap_type": "direct", "valence_top_at": "zone-boundary point k = (0, 0, 1.5)", "conduction_bottom_at": "zone-boundary point k = (0, 0, 1.5)", "least_direct_gap_eV": 3.0, "sizes_of_the_largest_moments_within_atomic_spheres_μB": {"Fe": 4.01, "Co": 3.1, "Cr": 2.54, "O": 0.11}}, "ground_state": {"method": "r²SCAN+U", "program": "dft", "energy_above_hull_meV_per_atom": 53, "band_gap_eV": 1.69, "magnetic_order": "ferrimagnetic", "kind_of_order_is_decided_in_this_method": false}, "notes_on_the_results": {"notes": ["Both edges belong to the majority spin.", "The conduction bands are as low at the zone-boundary point k = (0, 0.5, 1), to within 0.01 eV."]}, "run_times": {"this_property": ["HSE06 single point with band energies (36 atoms, 3×3×3 k-mesh, bands at 4 k-points, spin-polarised): 7.0 min on 16 vCPUs (Intel Xeon)."]}}